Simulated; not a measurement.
{"formula": "InSn2Br5", "space_group": "I4/mcm", "property": "Seebeck coefficient against doping and temperature", "of": {"carriers": "electrons"}, "method": {"name": "Boltzmann equation at a constant relaxation time, on HSE06's bands with spin–orbit coupling, as our own script fitted them to its levels and r²SCAN's", "program": "The DFT code and BoltzTraP2 26.3.1", "known_error": "In our only tests with gaps over 1 eV in r²SCAN, on three oxides and TiCoSb, whose gaps reach 2.2 eV, it fell short of all 14 measured coefficients, typically by a third."}, "notes": ["BoltzTraP2 interpolated the bands from 275 k-points that symmetry leaves distinct, and misses further points near the edges by about 2 meV.", "Each mass is that of one parabolic band with as many electrons and the same conductivity or Seebeck coefficient.", "While one sign of carrier conducts, the coefficient depends on how the relaxation time changes with energy, and not on its length. The second set of values has scattering in proportion to the density of states, which in doped crystals missed measurements by more, nearly always falling short, and sometimes had the wrong sign.", "Doping only moves the Fermi level in the static crystal's bands, which is crude at 10²¹ per cm³. Phonon drag and polarons are left out, and whether the crystal can be so doped or so heated isn't calculated.", "The remaining notes are on the crystal's structure and ground state.", "The gap of a halide in r²SCAN+rVV10 is typically 25 to 35% too narrow, by our tests."], "caution": "Some of these results are doubtful; see the notes after them.", "structure": {"cell": {"a": 8.277, "c": 14.22}, "sites": [["In", "4a", 0, 0, 0.25], ["Sn", "8h", 0.1742, 0.6742, 0], ["Br", "4c", 0, 0, 0], ["Br", "16l", 0.1605, 0.6605, 0.3602]], "relaxed_in": "r²SCAN+rVV10", "starting_structure": "a calculated one from the Materials Project"}, "values": {"net_doping_per_cm3": [1e+18, 1e+19, 1e+20, 1e+21], "seebeck_coefficient_microvolt_per_K": {"300 K": [-490, -293, -106, -45], "600 K": [-570, -373, -184, -78], "900 K": [-634, -437, -247, -106]}, "seebeck_coefficient_with_scattering_by_density_of_states_microvolt_per_K": {"300 K": [-458, -264, -85, -8], "600 K": [-526, -328, -132, -8], "900 K": [-570, -371, -176, -34]}, "seebeck_coefficient_by_axis_microvolt_per_K": {"a": {"300 K": [-490, -293, -106, -44], "600 K": [-569, -372, -183, -77], "900 K": [-633, -435, -245, -104]}, "c": {"300 K": [-420, -226, -142, -87], "600 K": [-762, -570, -404, -132], "900 K": [-804, -605, -402, -160]}}, "conductivity_over_relaxation_time_1e18_per_ohm_m_s": {"300 K": [0.061, 0.61, 5.6, 33], "600 K": [0.052, 0.52, 4.8, 31], "900 K": [0.043, 0.43, 4.0, 29]}, "conductivity_over_relaxation_time_by_axis_1e18_per_ohm_m_s": {"a": {"300 K": [0.092, 0.91, 8.4, 48], "600 K": [0.078, 0.77, 7.2, 45], "900 K": [0.064, 0.63, 6.0, 42]}, "c": {"300 K": [0.00047, 0.0042, 0.019, 2.9], "600 K": [0.00061, 0.0062, 0.075, 2.6], "900 K": [0.0012, 0.013, 0.14, 2.4]}}, "fermi_level_above_the_conduction_band_bottom_eV": {"300 K": [-0.09, -0.03, 0.06, 0.28], "600 K": [-0.23, -0.11, 0.03, 0.26], "900 K": [-0.4, -0.22, -0.02, 0.24]}, "conductivity_mass_in_electron_masses": {"300 K": [0.46, 0.46, 0.5, 0.86], "600 K": [0.54, 0.55, 0.59, 0.91], "900 K": [0.66, 0.66, 0.7, 0.99]}, "seebeck_mass_in_electron_masses": {"300 K": [0.98, 0.96, 0.83, 1.5], "600 K": [0.91, 0.91, 0.9, 1.4], "900 K": [0.99, 1.0, 1.0, 1.3]}, "highest_power_factor_over_relaxation_time_1e10_W_per_m_K2_s": {"300 K": 7.5, "600 K": 19, "900 K": 33}, "doping_at_that_power_factor_per_cm3": {"300 K": 4e+19, "600 K": 8e+20, "900 K": 6e+20}, "seebeck_coefficient_at_that_power_factor_microvolt_per_K": {"300 K": -168, "600 K": -86, "900 K": -129}, "with_a_coefficient_of_at_least_100_microvolt_per_K": {"highest_power_factor_over_relaxation_time_1e10_W_per_m_K2_s": {"600 K": 18}, "doping_at_that_power_factor_per_cm3": {"600 K": 5e+20}, "seebeck_coefficient_at_that_power_factor_microvolt_per_K": {"600 K": -100}}, "gap_of_these_bands_eV": 2.75}, "ground_state": {"method": "r²SCAN+rVV10", "program": "dft", "energy_above_hull_meV_per_atom": 0, "magnetic_order": "none"}, "notes_on_the_results": {"notes": ["The bands are r²SCAN's, corrected by a fit to HSE06's own levels at 34 k-points. Near the edges the fit misses a point that is left out of it by about 1 meV, on average.", "The bands have a gap of 2.75 eV, against a gap of 2.32 eV in r²SCAN with spin–orbit coupling.", "Within 0.3 eV of their bottom, the conduction bands have minima at the zone-boundary point k = (0, 0, 1) (one valley). Here k is in the reciprocal axes of the conventional cell. Valleys with a barrier of under 15 meV between them count as one.", "The values without an axis are for grains of all orientations side by side. It can conduct under 5% as well along c as it does at best, so the coefficient there is of little use.", "The highest power factor is sought among the dopings of 10¹⁷ to 10²¹ per cm³ that give the coefficient the carriers' own sign, and leave the Fermi level within 0.5 eV of the gap. At 600 K its coefficient is under 100 μV/K in size, so the carriers' own conduction of heat would leave a poor thermoelectric."]}, "run_times": {"this_property": ["r²SCAN single point, 2 runs (16 atoms): 11 s (3×3×3 k-mesh) and 11 s (75 k-points) on 4 vCPUs (AMD EPYC).", "r²SCAN single point with band energies (16 atoms, 3×3×3 k-mesh, bands at 38 k-points): 12 s on 16 vCPUs (AMD EPYC).", "r²SCAN single point with band energies, 2 runs (16 atoms, 3×3×3 k-mesh): 11 s (bands at 10 k-points) and 17 s (bands at 26 k-points) on 4 vCPUs (AMD EPYC).", "r²SCAN+SOC single point with band energies, 8 runs (16 atoms, 3×3×3 k-mesh): from 12 s (bands at 4 k-points) to 3.4 min (bands at 90 k-points) on 16 vCPUs (Intel Xeon), summing to 9.6 min.", "Gaussian-process model of a hybrid's correction to the bands, 3 runs: 2 s each on 4 vCPUs (AMD EPYC), summing to 6 s.", "HSE06+SOC single point with band energies, 2 runs (16 atoms, 2×2×2 k-mesh, light settings): 2.3 min (bands at 18 k-points) and 2.4 min (bands at 12 k-points) on 32 vCPUs (Intel Xeon).", "BoltzTraP2, band interpolation and Boltzmann transport (16 atoms, 13 bands, 275 irreducible k-points): 3 s on 4 vCPUs (AMD EPYC).", "BoltzTraP2, band interpolation and search for valleys (16 atoms, 13 bands, 275 irreducible k-points): 2 s on 4 vCPUs (AMD EPYC).", "Together these used 5.2 vCPU-hours."]}}